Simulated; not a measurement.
{"formula": "Mg3Rh3Zn", "space_group": "Cmmm", "property": "optical response and colour of a metal", "method": {"name": "r²SCAN", "program": "dft", "known_error": "In our tests on 21 metals, its reflectance near 633 nm missed the measured one by 4 percentage points in the median, but by 19 to 28 in copper, TiN and AuAl₂, and in an earlier test by 38 in VN."}, "notes": ["The spectrum is that of independent particles, without local fields or spin–orbit coupling. The free electrons' damping isn't calculated, but taken as 0.1 eV. The transitions between bands are smeared by 0.1 eV, and their lifetimes, which would smooth peaks and dips, are left out.", "A reflectance is a flat surface's at normal incidence, and the colour is that of its mirror reflection in daylight. They and ε are means over polarisations. The film is free-standing and has that mean ε, and the sunlight is AM1.5G. The sphere is far smaller than the wavelength, and a value for a range is a mean over photon energy.", "The lowest plasmon is taken as the first energy at which ε₁ rises through zero with an ε₂ under 2, or under 5 if that zero is sharp. The strongest peak of energy loss can lie far higher. Over 8 eV ε₁ often grazes zero, so the plasmon can be many eV wide, and another zero could have counted. Its energy hasn't been tested against measurement."], "structure": {"cell": {"a": 8.479, "b": 8.814, "c": 6.058}, "sites": [["Mg", "4g", 0.2476, 0, 0], ["Mg", "4h", 0.2712, 0, 0.5], ["Mg", "4i", 0, 0.2438, 0], ["Rh", "4k", 0, 0, 0.2627], ["Rh", "8m", 0.25, 0.25, 0.2586], ["Zn", "4j", 0, 0.2405, 0.5]], "relaxed_in": "r²SCAN", "starting_structure": "a calculated one from the Alexandria database"}, "values": {"unscreened_plasma_energy_of_free_electrons_eV": 4.95, "least_unscreened_plasma_energy_over_polarisations_eV": 4.7, "polarisation_of_plasmon_and_onset": "along c", "lowest_plasmon_eV": 12.25, "interband_onset_eV": null, "reflectance_percent": {"450 nm": 49, "550 nm": 51, "633 nm": 54, "650 nm": 55}, "permittivity_at_633_nm": {"ε1": -3.3, "ε2": 15}, "interband_ε2": {"0.5 eV": 42, "0.75 eV": 21, "1 eV": 16, "1.25 eV": 14, "1.5 eV": 17, "2 eV": 15, "3 eV": 9.8, "5 eV": 6.4}, "plasmonic_quality_−ε1/ε2_at_633_nm": 0.22, "colour_CIELAB": {"L*": 77, "a*": 2, "b*": 3, "C*": 3}, "sunlight_absorbed_by_an_opaque_piece_percent": 41, "daylight_through_a_10_nm_film_percent": 32, "width_of_hyperbolic_range_eV": 0.0, "absorption_of_a_small_sphere_in_water_um2_per_um3": {"400 to 700 nm": 22, "700 to 1350 nm": 7.6}, "mean_interband_ε2_from_800_to_2500_nm": 19}, "ground_state": {"method": "r²SCAN", "program": "dft", "energy_above_hull_meV_per_atom": 45, "magnetic_order": "none"}, "notes_on_the_results": {"notes": ["The free electrons' plasma energy is 4.95 eV (4.8 along a, 4.7 along b and 5.3 along c). The plasmon is given for light polarised along c, where the crystal conducts best. That polarisation's ε₁ first rises through zero at 2.18 eV, but with an ε₂ of 9.4 that is too damped to count as a plasmon. The lowest zero that is sharp, or has little loss, is the plasmon at 12.25 eV.", "For light polarised along c, the ε₂ of the transitions between bands is already over 1 at 0.3 eV, the lowest energy that is looked at, so no onset is given. A clear window, in which it stays under 1 just above the plasmon, is looked for only where the plasmon lies under 5 eV.", "At 633 nm, by axis, ε is −6.2 + 16i along a, −0.95 + 20i along b and −2.8 + 9.5i along c. Depending on the polarisation, it reflects 59% along a, 55% along b and 49% along c, a contrast of 10 points.", "The absorption of a small sphere of it in water has no strong, clear peak between 0.5 and 5 eV, but rises to 78 μm² per μm³ by 5 eV. The sphere's plasmon needs ε₁ near −3.5 and a small ε₂.", "From 2.18 eV to 2.83 eV, ε₁ is negative for one polarisation and positive for another, and that is the widest of several such stretches. But to count as hyperbolic it has to be larger in size than ε₂ in both, and no such range is 0.05 eV wide. Within that stretch it comes nearest at 2.40 eV, where ε is −4.5 + 12i along a, −4.0 + 13i along b and 1.7 + 11i along c."]}, "run_times": {"this_property": ["r²SCAN single point with independent-particle optics (14 atoms, 250 k-points, 194 bands, k·p interpolation between the k-points): 3.4 min on 4 vCPUs (Intel Xeon)."]}}